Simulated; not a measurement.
{"formula": "Cu3PS4", "space_group": "Pmn2_1", "property": "relaxed structure and ground state", "method": {"name": "r²SCAN", "program": "ABINIT 10.8.3", "in_general": "The crystal is relaxed with density functional theory in ABINIT, a plane-wave PAW code, using r²SCAN, a meta-GGA functional, with spin. DFT starts from a learned potential's guess (PET-MAD or PET-OMat) where that lies near the starting structure, and from the starting structure too where the guess goes far. A few collinear magnetic orders are tried wherever a moment survives, and the relaxation keeps the starting symmetry unless such an order lowers it. All this is at 0 K, for perfectly ordered crystals, without zero-point energy, spin–orbit coupling, a Hubbard U or long-range dispersion forces. ABINIT's PAW files are the JTH set, which was made with PBE."}, "structure": {"cell": {"a": 7.234, "b": 6.295, "c": 6.042}, "sites": [["Cu", "2a", 0, 0.1518, 0], ["Cu", "4b", 0.2472, 0.3243, 0.4922], ["P", "2a", 0, 0.8255, 0.5028], ["S", "2a", 0, 0.1355, 0.6228], ["S", "2a", 0, 0.8214, 0.1581], ["S", "4b", 0.2371, 0.6677, 0.6181]], "relaxed_in": "r²SCAN", "starting_structure": "a measured one from the Crystallography Open Database", "before_relaxation": {"space_group": "Pmn2_1", "cell": {"a": 7.282, "b": 6.339, "c": 6.075}, "sites": [["Cu", "2a", 0, 0.1475, 0], ["Cu", "4b", 0.2456, 0.3216, 0.489], ["P", "2a", 0, 0.8234, 0.5016], ["S", "2a", 0, 0.1281, 0.6193], ["S", "2a", 0, 0.8175, 0.1601], ["S", "4b", 0.233, 0.668, 0.6119]]}}, "values": {"volume_Å3_per_atom": 17.2, "density_g_per_cm3": 4.22, "formation_energy_eV_per_atom": -0.368, "band_gap_eV": 1.35, "least_direct_gap_eV": 1.39, "magnetic_order": "none"}, "measured": ["Measured at an unlisted temperature: a = 7.282 Å, b = 6.339 Å and c = 6.075 Å (Zeitschrift für Kristallographie 217, 51, 2002; COD 8104123). The relaxed volume is 1.9% smaller. In the measured cell, the relaxed fractional coordinates put every atom within 0.05 Å of its measured place."], "notes_on_the_results": {"notes": ["Relaxed Cu₃PS₄: space group Pmn2_1, 16 atoms in the primitive cell, 17.20 Å³ per atom, 4.22 g/cm³", "Neighbours: Cu1 has 4 S (1 at 2.28, 1 at 2.29 and 2 at 2.33 Å) [CuS₄ tetrahedron]. Cu2 has 4 S (1 at 2.26, 1 at 2.28 and 2 at 2.29 Å) [CuS₄ tetrahedron, angles 105 to 114°]. P has 4 S (2 at 2.08 and 2 at 2.10 Å). S1 has 1 P at 2.08 Å and 3 Cu (1 at 2.28 and 2 at 2.29 Å). S2 has 1 P at 2.08 Å and 3 Cu (2 at 2.28 and 1 at 2.29 Å). S3 has 1 P at 2.10 Å and 3 Cu (1 at 2.26, 1 at 2.29 and 1 at 2.33 Å). The shortest Cu–Cu distance is 3.51 Å.", "Formation energy: −0.368 eV per atom, from fcc Cu (space group Fm-3m), black P (space group Cmce; measured enthalpies usually start from red P or else from white P, which lies higher) and orthorhombic S₈ (space group Fddd).", "Magnetism: no moments survive from a start with parallel spins.", "Band gap (r²SCAN): 1.35 eV, indirect, from the zone-boundary point k = (0, 0.5, 0) to a point near k = (0, 0, 0.4). The least direct gap is 1.39 eV, at Γ. Here k is in the reciprocal axes of the conventional cell."]}, "run_times": {"this_calculation": ["ABINIT, r²SCAN single point, 2 runs (16 atoms): 4.7 min (3×3×3 k-mesh, spin-polarised, light settings) and 8.3 min (72 k-points) on 16 vCPUs.", "The learned potential PET-OMat, finite-difference Hessian to precondition DFT's relaxation (16 atoms): 12 s on 4 vCPUs (Intel Xeon).", "ABINIT, r²SCAN relaxation (16 atoms, 3×3×3 k-mesh, 2 steps): 9.6 min on 16 vCPUs (Intel Xeon).", "ABINIT, r²SCAN single point with band energies (16 atoms, 36 k-points, bands at 101 k-points): 12 min on 16 vCPUs (Intel Xeon).", "Together these used 9.1 vCPU-hours."]}}